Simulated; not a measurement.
{"formula": "SrLa2Cu2O6", "space_group": "I4/mmm", "property": "orbital make-up of the electronic states", "method": {"name": "r²SCAN+U (U = 3 eV on Cu), with Löwdin's projections of the states", "program": "our DFT code", "known_error": "In our tests on eleven compounds of Cr to Ni, VASP's U, which acts on other orbitals than our DFT code's, gave the d states 1 to 9 points more of the valence edge, in one made the lowest empty state another band's, and moved the d states' centre up by up to 0.4 eV and the anion's p down by up to 0.6 in the five where those were compared, while another choice of orbitals often changes a share by 10 to 60% of itself."}, "notes": ["Our DFT code projects the states on free atoms' orbitals, made orthogonal by Löwdin's method, and our own script averages over energy, so counts and shares are approximate.", "A shell's centre is the mean energy of the middle 80% of its filled states, over all its element's atoms, and its marks are the means around their 10% and 90% points. Its count includes its share of the bonds, so a formally empty shell has one too.", "What a shell has below the lowest energy that is counted, as in the 2s bands of N, O and F, is left out, so its count can be short.", "Energies are from the valence-band top, and states are counted down to −12 eV. A shell may have gaps between its marks, so its centre is a mean and needn't be a level. Weight in a distant band can pull a mark far out, and the centre too.", "The U lowers the filled states of the shell that it acts on and raises the empty ones, so these figures depend on its size.", "The shares of the highest filled and the lowest empty state are means over any states that are degenerate with them. Those within 0.3 eV can differ, since a flatter band nearby can outweigh that state.", "The rest of the states lies in shells that aren't named, such as most elements' outer s, or in no orbital, as between the atoms. Most metals' empty p shells aren't projected on, so their neighbours' counts and shares take in part of that weight.", "The empty d shell of Sr is projected on for the shares, and not for the counts.", "The d shells of Sr and La are wide enough to take in part of the neighbours' states, so their weight in the filled states can be too high.", "The f shell of La is empty in the free atom, so its count is mixed in from other states, and its weight in the filled states depends much on the projection.", "The remaining notes are on the crystal's structure and ground state.", "In our tests on ten oxides and oxychlorides of divalent Cu, the gap in r²SCAN with a U missed measured ones by 0.4 eV on average, and was from 1.0 too narrow to 0.4 too wide.", "r²SCAN+U can choose the wrong magnetic order, or give one to a crystal that really has none."], "caution": "The crystal's structure or ground state is in some doubt; see the notes after the results.", "structure": {"cell": {"a": 3.858, "c": 19.824}, "sites": [["Sr", "2a", 0, 0, 0], ["La", "4e", 0, 0, 0.1769], ["Cu", "4e", 0, 0, 0.4105], ["O", "4e", 0, 0, 0.2938], ["O", "8g", 0, 0.5, 0.0882]], "relaxed_in": "r²SCAN+U (U = 3 eV on Cu)", "starting_structure": "a calculated one from the Materials Project"}, "values": {"filled_shells": {"La 5d": {"electrons_per_atom": 1.2, "centre_eV": -2.56, "lower_mark_eV": -4.6, "upper_mark_eV": -1.3}, "La 4f": {"electrons_per_atom": 0.2, "centre_eV": -1.74, "lower_mark_eV": -3.8, "upper_mark_eV": -0.8}, "Cu 3d": {"electrons_per_atom": 9.2, "centre_eV": -3.72, "lower_mark_eV": -5.5, "upper_mark_eV": -1.3}, "O 2p": {"electrons_per_atom": 5.0, "centre_eV": -2.34, "lower_mark_eV": -5.0, "upper_mark_eV": -0.8}}, "shares_within_0.3_eV_of_the_valence_band_top_percent": {"O 2p": 72, "Cu 3d": 20, "La 5d": 1, "La 4f": 1, "the rest": 5}, "shares_within_0.3_eV_of_the_conduction_band_bottom_percent": {"Cu 3d": 64, "O 2p": 21, "La 5d": 1, "the rest": 14}, "shares_of_the_highest_filled_state_percent": {"O 2p": 75, "Cu 3d": 21, "the rest": 3}, "shares_of_the_lowest_empty_state_percent": {"Cu 3d": 65, "O 2p": 18, "the rest": 16}}, "ground_state": {"method": "r²SCAN+U", "program": "our DFT code", "energy_above_hull_meV_per_atom": 9, "magnetic_order": "antiferromagnetic"}, "notes_on_the_results": {"notes": ["The remaining notes are on the crystal's structure and ground state.", "The electrons with a U may settle in several states, and this is the lowest that a search found in this cell."]}, "run_times": {"this_property": ["Our DFT code, r²SCAN+U single point with density of states, 2 runs (22 atoms, 5×5×5 k-mesh, 1,210-point k-mesh for the density of states, spin-polarised): 75 to 91 s each on 16 vCPUs (AMD EPYC).", "Of these, the runs added for the analysis of the shells (methods run: r²SCAN+U) used 24 vCPU-minutes.", "Of these, the runs added for the analysis of the band edges (methods run: r²SCAN+U) used 20 vCPU-minutes.", "A calculation may also rest on runs that weren't added for it."]}}